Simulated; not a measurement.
{"fragment": "CH3C(CH2)O", "formula": "C3H5O", "face": "TiN(100)", "about": "Part of a network of reactions for the thermal atomic layer deposition of TiN on itself. The slab was cut from the crystal at rev-vdW-DF2's lattice (a = 4.230 Å), and is 6.4 Å thick, with its lowest 50% of atoms held and N and Ti outermost. In rev-vdW-DF2 it had the lowest surface energy of 6 endings with the film's own formula, of 6 low-index faces that aren't polar, each in its smallest cell. In rev-vdW-DF2's tests of this slab with Cl, CO and an adatom, a finer k-mesh than the energies' moved an energy of adsorption by up to 0.03 eV (1.4%), a wider cell (where the site was the same) by 0.010 eV (0.5%), and more held layers by 0.12 eV (6.2%), where the percentages are of those energies' mean size. Its low work function can bring the program's warning of density in the vacuum, but 7.5 Å more vacuum moved the energies of NH₃, NH₂ and Br by under 0.001 eV (0.1% of their binding). Vibrations are taken on a rigid slab, so by the reduced mass the stretch of a bond to one of its N, other than H's, can be a quarter or more too low.", "method": "Plane-wave PAW DFT. rev-vdW-DF2 made the structures and vibrations, from starts that learned potentials proposed, and r²SCAN+rVV10, optB88-vdW and RPBE are single points on those structures. optB88-vdW is close kin to rev-vdW-DF2, so their agreement shows little, and RPBE has no dispersion, so it binds large fragments too weakly. A star marks what is adsorbed. Each fragment is alone in its cell on a clean face, where a film that grows is crowded and rough. Energies are electronic, with no zero-point energy unless they say so. The slab is Ti48N48, with its lowest 48 atoms held, in a cell of 1.07 nm² by 25 Å, with a dipole correction. Its k-mesh is 2×2 shifted for structures and 3×3 for energies, which are extrapolated from a Gaussian smearing of 0.2 eV. Each energy had a search for lower electronic states. rev-vdW-DF2's also tested for a magnet, and the other methods have spin only where it found one. Free molecules and solids were relaxed in rev-vdW-DF2 too, in cells and meshes of their own, and each method has one cutoff for them and the slab. Atoms count as bonded within 1.22 times the sum of their covalent radii plus 0.1 Å, and hollows of different stacking aren't told apart. Wavenumbers are with the slab held still, so by the reduced mass the stretch of a bond to one of its atoms is too low, by up to about half where that atom is much the lighter.", "search": "The learned potential PET-MAD relaxed 112 starts, which were made by docking it at random sites. It then tried 64 changes to the lowest. Another learned potential relaxed 144 more starts. DFT relaxed 2 of the proposed structures.", "known_errors": ["Against 9 binding energies of H, O and small molecules on Ru, Rh and Ir, derived from measurements, the mean absolute error was 0.33 eV (29% of the mean size) in rev-vdW-DF2, 0.49 (43%) in r²SCAN+rVV10, 0.33 (29%) in optB88-vdW and 0.29 (25%) in RPBE. In rev-vdW-DF2, all of them were too strong. RPBE's error is mostly that of NH₃ and two alkanes, which it binds too weakly or not at all. In rev-vdW-DF2, 7 differences between them of over 0.2 eV (0.61 on average) were 25% off, and 100% had the right sign. So rev-vdW-DF2 missed our pass mark (0.2 eV and 25%, with differences under 50% off and 85% right in sign). Trends between faces are barely tested. No measured case had a halogen, a precursor or a large ligand, or was on Mo or a compound.", "A random 75 early fragments were searched again, about three times as hard and from another seed. In rev-vdW-DF2 that found a state over 0.1 eV lower (3% of a mean formation energy) in 6 of them, by at most 0.8 eV. The larger ones among them had had about 50 to 65 starts on PET-MAD, where later ones have 112."], "formation_energy_eV": {"reaction": "3 CH4(g) + H2O(g) → CH3C(CH2)O* + 4.5 H2(g)", "rev-vdW-DF2": 1.72, "r²SCAN+rVV10": 1.82, "optB88-vdW": 1.51, "RPBE": 2.96, "range": "1.45 eV, 72% of their mean size (0.31 eV without RPBE)", "signs": "agree"}, "in_rev-vdW-DF2": {"bonded": "C to 1 Ti; O to 1 Ti", "bonds_to_the_slab_Å": {"C1–Ti(s)": [2.55], "O9–Ti(s)": [2.01]}, "own_bonds_Å": {"C1–H2": 1.09, "C1–H3": 1.09, "C1–C4": 1.38, "C4–C5": 1.51, "C5–H6": 1.1, "C5–H7": 1.1, "C5–H8": 1.1, "C4–O9": 1.31}, "bader_charge_e": -0.65, "bader_charges_e": {"C1": -0.22, "H2": 0.01, "H3": 0.01, "C4": 0.7, "C5": 0.01, "H6": 0.03, "H7": 0.0, "H8": -0.01, "O9": -1.18}, "work_function_eV": {"clean": 3.17, "with_it": 3.37}, "d_band_centre_of_the_bonded_atoms_when_clean_eV": 0.79, "largest_move_of_a_slab_atom_Å": 0.21, "wavenumbers_cm-1": "76 88 115 144 154 227 315 438 496 546 711 739 842 959 995 1016 1281 1339 1353 1413 1415 1504 2921 2981 3024 3052 3139", "structure_Å": "C1 0.00 0.00 2.46; H2 -0.94 0.19 2.98; H3 0.65 0.86 2.28; C4 0.56 -1.27 2.52; C5 -0.20 -2.41 3.15; H6 0.33 -2.71 4.07; H7 -1.23 -2.14 3.41; H8 -0.20 -3.28 2.49; O9 1.74 -1.58 2.04; Ti(s) -0.46 -0.03 -0.05; Ti(s) 2.04 -1.67 0.05"}, "run_times": ["a search for a fragment's poses with the learned potential PET-MAD (105 atoms): 543 s on 16 vCPUs (Intel Xeon).", "relaxations with a learned potential, and not DFT (105 atoms): 22 s on one shared H100.", "rev-vdW-DF2 relaxation of a slab, 3 runs (96 to 105 atoms): 72 to 360 s each on 16 vCPUs (Intel Xeon).", "rev-vdW-DF2 single point on a slab, with a search for lower electronic states, 3 runs (96 to 105 atoms): 53 to 552 s each on 16 vCPUs (AMD EPYC, Intel Xeon).", "r²SCAN+rVV10 single point on a slab, with a search for lower electronic states, 2 runs (96 to 105 atoms): 141 to 531 s each on 16 vCPUs (AMD EPYC, Intel Xeon).", "optB88-vdW single point on a slab, with a search for lower electronic states, 2 runs (96 to 105 atoms): 53 to 123 s each on 16 vCPUs (AMD EPYC).", "RPBE single point on a slab, with a search for lower electronic states, 2 runs (96 to 105 atoms): 75 to 125 s each on 16 vCPUs (Intel Xeon).", "rev-vdW-DF2 force constants of an adsorbate by finite differences in the DFT code, 2 runs (105 atoms): 663 to 811 s each on 16 vCPUs (AMD EPYC, Intel Xeon)."]}